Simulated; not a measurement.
{"formula": "CsAg2(SeO3)2", "space_group": "P-1", "property": "band gap", "method": {"name": "HSE06, without phonons or spin–orbit coupling", "program": "dft", "known_error": "We have no test on such magnets, and in our tests on 44 magnetic insulators of 3d metals HSE06 missed the measured gap by 0.7 eV on average."}, "notes": ["Whether the gap is direct is judged in the zone of the magnetic cell, which is twice as large as the crystal's primitive cell and folds its bands.", "The remaining notes are on the crystal's structure and ground state.", "r²SCAN can choose the wrong magnetic order, or give one to a crystal that really has none."], "values": {"band_gap_eV": 0.79, "gap_type": "direct", "least_direct_gap_eV": 0.79, "sizes_of_the_largest_moments_within_atomic_spheres_μB": {"Ag": 0.22, "O": 0.16}}, "structure": {"cell": {"a": 6.152, "b": 6.202, "c": 6.49, "alpha": 67.23, "beta": 70.77, "gamma": 71.21}, "sites": [["Cs", "1a", 0, 0, 0], ["Ag", "2i", 0.2819, 0.4985, 0.768], ["Se", "2i", 0.268, 0.2808, 0.3697], ["O", "2i", 0.1204, 0.4162, 0.1484], ["O", "2i", 0.3195, 0.5268, 0.3956], ["O", "2i", 0.4659, 0.8339, 0.765]], "relaxed_in": "r²SCAN", "starting_structure": "a calculated one from the Alexandria database"}, "ground_state": {"method": "r²SCAN", "program": "dft", "energy_above_hull_meV_per_atom": 87, "band_gap_eV": 0.26, "magnetic_order": "antiferromagnetic"}, "run_times": {"this_property": ["HSE06 single point with band energies, 2 runs (22 atoms, 18 k-points, bands at 7 k-points, spin-polarised): 56 to 69 s each on 16 vCPUs (Intel Xeon).", "PBEsol+U single point (22 atoms, 6 k-points, spin-polarised): 11 s on 4 vCPUs (Intel Xeon).", "HSE06 single point (22 atoms, 18 k-points, spin-polarised): 56 s on 16 vCPUs (Intel Xeon).", "Together these used 49 vCPU-minutes."]}}